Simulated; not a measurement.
{"formula": "Fr3Y(AsO4)2", "space_group": "P-3m1", "property": "relaxed structure and formation energy", "method": {"name": "r²SCAN", "program": "dft", "known_error": "On oxides and halides in our tests, it missed measured formation enthalpies by 0.07 eV per atom and volumes by 1% on average."}, "notes": ["A learned potential took the relaxation's first steps, and DFT finished it. No distortion of lower symmetry was looked for, except any that an order of spins or orbitals brings, so the crystal may be unstable against one.", "The values with spin–orbit coupling rest on a further run, with no atom moved. All the others leave it out.", "The hull is built from a list of measured and predicted phases of these elements, in the same method. Most of those were relaxed by a learned potential and then loosely by DFT, which in a few left the potential's cell as it was.", "A label such as Fr1 counts that element's sites, in the structure's order.", "Our list of phases has no other structure of this formula, so none was compared.", "Nearly all the compounds of Fr from which the hull is built are copies of like elements' compounds, so a missing competing phase is likelier than usual.", "Francium has no stable isotope, so this crystal is radioactive.", "The gap in r²SCAN is typically 20 to 30% too narrow, by our tests."], "values": {"formation_energy_eV_per_atom": -2.164, "energy_above_hull_meV_per_atom": 0, "band_gap_eV": 4.54, "gap_is_direct": false, "least_direct_gap_eV": 4.69, "density_g_per_cm3": 6.23, "volume_Å3_per_atom": 19.73, "magnetic_order": "none", "formation_energy_with_spin_orbit_eV_per_atom": -2.165, "band_gap_with_spin_orbit_eV": 4.53, "least_direct_gap_with_spin_orbit_eV": 4.67, "dimensions_of_bonding": 3, "is_polar": false, "nearest_neighbours_Å": {"As–O": 1.67, "Y–O": 2.26, "Fr–O": 2.99}, "neighbours": {"Fr1": "12 O (6 at 3.59 and 6 at 3.65 Å)", "Fr2": "7 O (1 at 2.99 and 6 at 3.19 Å) [3 more O at 3.66 Å]", "Y": "6 O at 2.26 Å [YO₆ octahedron]", "As": "4 O (1 at 1.67 and 3 at 1.70 Å) [AsO₄ tetrahedron]", "O1": "1 As at 1.67 Å and 7 Fr (1 at 2.99, 3 at 3.59 and 3 at 3.66 Å)", "O2": "1 As at 1.70 Å, 1 Y at 2.26 Å and 3 Fr (2 at 3.19 and 1 at 3.65 Å)"}, "shortest_distances_of_other_pairs_Å": {"Fr–As": 3.51}, "lowest_mixture_of_other_formulas": [{"formula": "Fr3AsO4", "space_group": "Pnma", "share_of_atoms": 0.571, "formation_energy_eV_per_atom": -1.785, "structure_is_by_analogy": true}, {"formula": "YAsO4", "space_group": "I4_1/amd", "share_of_atoms": 0.429, "formation_energy_eV_per_atom": -2.621, "structure_is_from": "the Materials Project"}], "energy_above_that_mixture_meV_per_atom": -21}, "structure": {"cell": {"a": 6.013, "c": 8.822}, "sites": [["Fr", "1a", 0, 0, 0], ["Fr", "2d", "1/3", "2/3", 0.2354], ["Y", "1b", 0, 0, 0.5], ["As", "2d", "1/3", "2/3", 0.7072], ["O", "2d", "1/3", "2/3", 0.8967], ["O", "6i", 0.179, 0.821, 0.6442]], "relaxed_in": "r²SCAN", "before_relaxation": {"source": "a guess, made by putting other elements into another crystal's structure, with its cell estimated from like compounds, by learned potentials and a fit to DFT's volumes", "space_group": "P-3m1", "cell": {"a": 6.048, "c": 8.78}, "sites": [["Fr", "1a", 0, 0, 0], ["Fr", "2d", "1/3", "2/3", 0.2392], ["Y", "1b", 0, 0, 0.5], ["As", "2d", "1/3", "2/3", 0.7145], ["O", "2d", "1/3", "2/3", 0.9074], ["O", "6i", 0.178, 0.822, 0.6494]]}}, "notes_on_the_results": {"notes": ["Through its 6 O, Y shares corners with 6 As. Through its 4 O, As shares corners with 3 Y. That count leaves out Fr.", "The formation energy is relative to bcc Fr (a calculated form, as the solid has never been made), hcp Y (ferromagnetic in r²SCAN, unlike the real metal; the moments lower that metal by about 40 meV per Y atom), black As (not its usual form) and O₂ molecules.", "The relaxed crystal is itself among the listed phases, one built by analogy with a form of Cs₃YAs₂O₈.", "No moments survive from a start with parallel spins.", "The band gap is indirect, from A to Γ. The least direct gap lies at a point near k = (0, 0, 0.04). Here k is in the reciprocal axes of the conventional cell."]}, "run_times": {"relaxation_and_ground_state": ["The learned potential PET-MAD, first guess at the structure, which DFT may not use (14 atoms): 20 s on 4 vCPUs (AMD EPYC).", "r²SCAN single point, 3 runs (14 atoms): from 10 s (36 k-points) to 36 s (36 k-points, spin-polarised) on 4 vCPUs (Intel Xeon), summing to 71 s.", "r²SCAN relaxation (14 atoms, 36 k-points, 5 steps): 41 s on 4 vCPUs (Intel Xeon).", "r²SCAN single point with band energies, 3 runs (14 atoms, 36 k-points): from 17 s to 29 s (both of those: bands at 12 k-points) on 4 vCPUs (Intel Xeon), summing to 75 s.", "r²SCAN+SOC single point with band energies (14 atoms, 36 k-points, bands at 10 k-points): 44 s on 16 vCPUs (Intel Xeon).", "Together these used 26 vCPU-minutes."]}}